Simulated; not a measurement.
{"formula": "Nb2Co3Pt2", "space_group": "C2/m", "property": "magnetic ground state among collinear orders", "method": {"name": "r²SCAN", "program": "dft", "known_error": "On metals of V to Ni other than oxides and halides in our tests, it told rightly whether a magnet has a net moment or is an antiferromagnet in 82 of 96, made strong magnets' net moments 14% too large on average, and gave moments to 13 of 22 that have no magnetic order. Its competing phases and elements may have used any of our builds. Put on one zero, their energies agreed within 0.13 meV per atom in nine of ten, but about one magnetic run in fifty ended in another state."}, "notes": ["The moments are spins alone, and a site's is that within a sphere whose radius is about 0.4 of its atom's shortest bond.", "A label such as Co1 counts that element's sites, in the structure's order.", "The values with spin–orbit coupling rest on a further run, with no atom moved and the spins started along c. All the others leave it out.", "Moments that are too large can reverse the polarisation's sign, as they do in iron.", "r²SCAN puts the magnetic metals Cr, Fe and Co too low in energy beside many of their compounds, so one that has been made can seem unstable, most of all where that element is among its competing phases.", "In our tests r²SCAN made most magnetic metals' net moments too large, a few by over half. A weak moment can be several times too large, and even a large one may not be real."], "caution": "Some of these results are doubtful; see the notes after them.", "structure": {"cell": {"a": 8.628, "b": 3.755, "c": 6.086, "beta": 98.78}, "sites": [["Nb", "4i", 0.4173, 0, 0.259], ["Co", "2a", 0, 0, 0], ["Co", "4i", 0.2918, 0, 0.8729], ["Pt", "4i", 0.1399, 0, 0.4156]], "relaxed_in": "r²SCAN", "starting_structure": "a calculated one from the Alexandria database"}, "values": {"magnetic_order": "ferromagnetic", "kind_of_order_is_decided_in_this_method": false, "net_moment_μB_per_formula_unit": 2.74, "magnetisation_T": 0.33, "site_moments_μB": {"Nb": -0.24, "Co1": 1.6, "Co2": 1.09}, "spin_polarisation_at_fermi_level_percent": -20, "with_spin_orbit": {"sizes_of_spin_moments_μB": {"Nb": 0.23, "Co": {"from": 1.07, "to": 1.6}}, "net_spin_moment_μB_per_formula_unit": 2.74}, "without_it_on_the_same_k_points": {"sizes_of_spin_moments_μB": {"Nb": 0.24, "Co": {"from": 1.09, "to": 1.6}}, "net_spin_moment_μB_per_formula_unit": 2.75}, "list_of_orders": [{"order": "parallel spins", "energy_meV_per_magnetic_atom": 0}, {"order": "spins opposed in half of the Co2–Co2 pairs at 2.60 Å, half at 4.86 Å and none of the Co1–Co2 pairs at 5.52 Å", "energy_meV_per_magnetic_atom": 19.6}, {"order": "spins opposed in none of the Co2–Co2 pairs at 2.60 Å and all at 4.86 Å", "energy_meV_per_magnetic_atom": 20}, {"order": "spins opposed in all of the Co2–Co2 pairs at 2.60 Å and none at 4.86 Å", "energy_meV_per_magnetic_atom": 26}]}, "ground_state": {"method": "r²SCAN", "program": "dft", "energy_above_hull_meV_per_atom": 88}, "notes_on_the_results": {"notes": ["By their coarse meshes of k-points, the list's energies can be several meV off.", "The polarisation is averaged over about 0.1 eV, and is negative since it favours the minority spin.", "The magnetic order is undecided, since the lowest states are too close to rank with confidence. One of them has opposed spins and no net moment, and the values are for another.", "This is the lowest state found from 14 collinear starts. The list's distances and energies, per Co, are from rougher runs with fewer k-points, on the structure relaxed from parallel spins. With the two compared states relaxed and with the full k-points, the best other state (spins opposed in all of the Co2–Co2 pairs at 2.60 Å and none at 4.86 Å) lies 2.0 meV per Co higher. The list leaves out further states, from +26 up.", "The best other state, which lay at +26 meV per Co in the rougher runs, has relaxed into a structure that differs from the ground state's by a strain of up to 3.3% and shifts of up to 0.07 Å. A start with parallel spins that is relaxed from there reaches no clearly lower form."]}}